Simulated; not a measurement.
{"formula": "Y2RuAu", "space_group": "Fm-3m", "property": "relaxed structure and formation energy", "method": {"name": "r²SCAN", "program": "our DFT code", "known_error": "On alloys and other crystals with few anions or none in our tests, it missed measured formation enthalpies by 0.05 eV per atom and volumes by 1.5% on average. Its competing phases and elements may have used any of our builds. Put on one zero, their energies agreed within 0.13 meV per atom in nine of ten, but about one magnetic run in fifty ended in another state."}, "notes": ["A learned potential took the relaxation's first steps, and DFT finished it. No distortion of lower symmetry was looked for, except any that an order of spins or orbitals brings, so the crystal may be unstable against one.", "The values with spin–orbit coupling rest on a further run, with no atom moved. All the others leave it out. In our tests on six compounds, our DFT code and VASP differed by 0.01 eV per atom on average in the coupling's effect on the formation energy.", "The hull is built from a list of measured and predicted phases of these elements, in the same method. Most of those were relaxed by a learned potential and then loosely by DFT, which in a few left the potential's cell as it was.", "In our tests the cohesive energies of 22 transition metals missed by 0.4 eV per atom on average, and a compound carries its elements' errors in proportion.", "The states at the Fermi level are averaged over about 0.1 eV.", "The formation energy is relative to hcp Y (ferromagnetic in r²SCAN, unlike the real metal; the moments lower that metal by about 40 meV per Y atom), hcp Ru and fcc Au.", "The relaxed crystal is itself among the listed phases, one from the Materials Project."], "structure": {"cell": {"a": 6.975}, "sites": [["Y", "8c", 0.25, 0.25, 0.25], ["Ru", "4a", 0, 0, 0], ["Au", "4b", 0.5, 0.5, 0.5]], "relaxed_in": "r²SCAN", "before_relaxation": {"source": "a calculated one from the Materials Project", "space_group": "Fm-3m", "cell": {"a": 7.028}, "sites": [["Y", "8c", 0.25, 0.25, 0.25], ["Ru", "4a", 0, 0, 0], ["Au", "4b", 0.5, 0.5, 0.5]]}}, "values": {"formation_energy_eV_per_atom": -0.597, "energy_above_hull_meV_per_atom": 74, "cohesive_energy_eV_per_atom": 5.09, "band_gap_eV": 0.0, "states_at_fermi_level_per_eV_per_atom": 0.53, "unenhanced_sommerfeld_coefficient_mJ_per_K2_per_mol_of_atoms": 1.25, "density_g_per_cm3": 9.32, "volume_Å3_per_atom": 21.21, "magnetic_order": "none", "formation_energy_with_spin_orbit_eV_per_atom": -0.608, "band_gap_with_spin_orbit_eV": 0.0, "states_at_fermi_level_with_spin_orbit_per_eV_per_atom": 0.56, "dimensions_of_bonding": 3, "is_polar": false, "nearest_neighbours_Å": {"Y–Au": 3.02, "Y–Ru": 3.02}, "neighbours": {"Y": "4 Ru at 3.02 Å, 4 Au at 3.02 Å and 6 Y at 3.49 Å", "Ru": "8 Y at 3.02 Å and 6 Au at 3.49 Å", "Au": "8 Y at 3.02 Å and 6 Ru at 3.49 Å"}, "lowest_mixture_of_other_formulas": [{"formula": "Y3Ru2Au", "space_group": "P4/mmm", "share_of_atoms": 0.75, "formation_energy_eV_per_atom": -0.554, "structure_is_from": "Alexandria"}, {"formula": "YAu", "space_group": "Cmcm", "share_of_atoms": 0.25, "formation_energy_eV_per_atom": -0.957, "structure_is_from": "the Materials Project"}], "energy_above_that_mixture_meV_per_atom": 58}, "notes_on_the_results": {"notes": ["The crystal lies 74 meV per atom above another structure of this formula, one from Alexandria in space group P4/mmm. That structure has a formation energy of −0.671 eV per atom and 21.3 Å³ per atom, and is listed with 4 atoms in its primitive cell. On its own mesh of k-points, that structure's gap is zero in r²SCAN.", "No lower state came from starting with parallel or opposed spins."]}, "run_times": {"relaxation_and_ground_state": ["The learned potential PET-MAD, first guess at the structure, which DFT may not use (4 atoms): 13 s on 4 vCPUs (AMD EPYC).", "Our DFT code, r²SCAN single point, 9 runs: from 3 s (4 atoms, 8×8×8 k-mesh, light settings) to 25 s (8 atoms, 216 k-points, spin-polarised, light settings) on 4 vCPUs (Intel Xeon), summing to 88 s.", "Our DFT code, r²SCAN relaxation, 2 runs (4 atoms): 9 s (432 k-points, 2 steps) and 28 s (14×14×14 k-mesh, 4 steps) on 4 vCPUs (Intel Xeon).", "Our DFT code, r²SCAN single point with band energies (4 atoms, 8×8×8 k-mesh, bands at 96 k-points): 12 s on 4 vCPUs (Intel Xeon).", "Our DFT code, r²SCAN single point with density of states (4 atoms, 12×12×12 k-mesh): 13 s on 4 vCPUs (Intel Xeon).", "Our DFT code, r²SCAN+SOC single point with density of states (4 atoms, 12×12×12 k-mesh): 16 s on 16 vCPUs (Intel Xeon).", "Together these used 15 vCPU-minutes."]}}